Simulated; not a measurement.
{"formula": "MgCuGe", "space_group": "P4/nmm", "property": "Bader charges", "method": {"name": "r²SCAN, with Bader's analysis of the density", "program": "our DFT code", "known_error": "In our tests on over 100 crystals, our DFT code's and VASP's mean charges of an element differed by 0.01 e in the median, and by about 0.3 e at most, in perchlorates, where our DFT code's match a calculation with all the electrons."}, "notes": ["A Bader charge is not an oxidation state: in a salt it's usually smaller, and in an alloy it also counts how the atoms share the space.", "Our own script averages the atoms' charges, and gives any maximum of the density on a bond between two like atoms of a non-metal or metalloid to those atoms.", "Electrons between the atoms, as in an electride, count as an atom's unless the density has a maximum there."], "structure": {"origin_choice": 2, "cell": {"a": 3.957, "c": 6.266}, "sites": [["Mg", "2c", 0.25, 0.25, 0.3223], ["Cu", "2a", 0.75, 0.25, 0], ["Ge", "2c", 0.25, 0.25, 0.7578]], "relaxed_in": "r²SCAN", "starting_structure": "a calculated one from the Alexandria database"}, "values": {"mean_charges_e": {"Mg": 1.6, "Cu": -0.32, "Ge": -1.28}, "mean_basin_volumes_Å3": {"Mg": 6.4, "Cu": 14.8, "Ge": 27.8}}, "ground_state": {"method": "r²SCAN", "program": "our DFT code", "energy_above_hull_meV_per_atom": 7, "magnetic_order": "none"}, "run_times": {"this_property": ["Our DFT code, r²SCAN single point with Bader charges (6 atoms, 968 k-points): 16 s on 4 vCPUs (AMD EPYC)."]}}